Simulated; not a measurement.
{"formula": "RbAcS2", "space_group": "R-3m", "property": "band gap", "method": {"name": "HSE06, without phonons or spin–orbit coupling, but for the values that name the coupling", "program": "dft", "known_error": "In our tests on 150 semiconductors to which it gave 1 to 4 eV, HSE06 missed the measured gap by 0.3 eV on average, and was up to about 1 eV too narrow in ionic ones."}, "notes": ["The change that spin–orbit coupling makes to the gap is from HSE06 made self-consistent with it.", "In our tests on 16 gaps under 4 eV, HSE06 with the coupling was 0.2 eV narrower than measured on average, and it can be 1 eV narrower in an ionic crystal.", "Coordinates of k are in the reciprocal axes of the conventional cell."], "values": {"band_gap_eV": 3.75, "gap_type": "indirect", "valence_top_at": "Γ", "conduction_bottom_at": "zone-boundary point k = (0, 0.5, 1)", "least_direct_gap_eV": 3.86, "least_direct_gap_at": "zone-boundary point k = (0, 0.5, 1)", "band_gap_with_spin_orbit_eV": 3.66, "least_direct_gap_with_spin_orbit_eV": 3.73}, "structure": {"cell": {"a": 4.436, "c": 22.874}, "sites": [["Rb", "3a", 0, 0, 0], ["Ac", "3b", 0, 0, 0.5], ["S", "6c", 0, 0, 0.2357]], "relaxed_in": "r²SCAN+rVV10", "starting_structure": "a calculated one from the Alexandria database"}, "ground_state": {"method": "r²SCAN+rVV10", "program": "dft", "energy_above_hull_meV_per_atom": 0, "band_gap_eV": 3.15, "band_gap_with_spin_orbit_eV": 3.08, "magnetic_order": "none"}, "run_times": {"this_property": ["HSE06 single point with band energies (4 atoms, 49 k-points, bands at 4 k-points): 10 s on 16 vCPUs (AMD EPYC).", "HSE06 single point (4 atoms, 32 k-points): 6 s on 16 vCPUs (Intel Xeon).", "HSE06+SOC single point (4 atoms, 32 k-points): 64 s on 16 vCPUs (AMD EPYC).", "Together these used 21 vCPU-minutes."]}}